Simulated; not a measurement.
{"reaction": "Mo(C6H6)(CO)3 → Mo(CO)3 + C6H6", "what": "Loss of C6H6 from (benzene)tricarbonylmolybdenum as a neutral molecule, in the gas", "ligands": {"C6H6": "benzene", "CO": "carbonyl"}, "about": "Each species is calculated as one uncharged molecule in vacuum, in its lowest form found, whatever its form in a real solid, liquid or vapour. Molecules are chosen to fill series, and some have never been made.", "series": ["Loss of C6H6 from M(C6H6)(CO)3 as a neutral molecule, in the gas", "Loss of L from Mo(CO)3L as a neutral molecule, in the gas"], "method": {"program": "The DFT code, in Gaussian basis sets, with all electrons and scalar relativity (X2C).", "structures": "Shapes, conformers and spins were searched with the learned potential OrbMol-v2. The lowest few of each spin were then relaxed in PBE0-D3(BJ), which also gave the harmonic vibrations. That used x2c-TZVPPall on C and H, and the energies' basis on other atoms.", "energies": "Single points on those structures, each with a search for lower electronic states, in x2c-TZVPPall (quadruple zeta from K on) with added diffuse functions, and with no counterpoise correction. Open shells are unrestricted, and so is a singlet where that lowers it. Each species has the spin that is lowest in ωB97M-V, which is the main method. ωB97M(2) is a double hybrid. Its second-order term can fail badly for a partly filled d shell, above all in the first row.", "CCSD(T)": "On restricted Hartree–Fock orbitals, in x2c-TZVPPall, plus MP2's change on going to x2c-QZVPPall with added diffuse functions. Hf to Hg instead have cc-pwCVTZ-PP and cc-pwCVQZ-PP, with core potentials. The valence is correlated, with any shells just under it, and the rest is frozen. It isn't extrapolated to a complete basis.", "thermal_terms": "An ideal gas at 1 bar, of rigid rotors with PBE0-D3(BJ)'s unscaled harmonic vibrations. The entropy of modes under about 100 cm⁻¹ is damped by Grimme's formula. Only one conformer counts, so entropies and free energies of floppy molecules are rough. All the methods share these terms, and the spin–orbit shift.", "charges_and_bond_orders": "Intrinsic charges and spin populations come from the DFT code's own form of intrinsic atomic orbitals, and bond orders are Wiberg–Mayer indices in similar orbitals.", "spin_orbit_coupling": "Its shift is that of self-consistent two-component PBE0, in a triple-zeta basis with spin–orbit core potentials on heavy atoms. A light degenerate radical has its first-order lowering instead, and a free F, Cl or Br atom has its hydride's shift plus that lowering (an atom's from the DFT code's built-in PBE atom)."}, "check_against_measurements": "This reaction counts as unchecked, as the check had too few cases like it. On 25 measured binding enthalpies of neutral ligands (mostly CO on transition metals, and amines and ethers on group 13), ωB97M-V is off by a mean of 13 kJ/mol (12%), and misses the marks that were set beforehand.", "check_of_the_search": "Of 139 random reactions that were searched again, with 2.5 times the effort and other random starts, 0 of 263 species and 2 of 32 saddles came out over 4 kJ/mol lower. The largest fall in a barrier was 41 kJ/mol (13%). The reaction enthalpies moved by a mean of 0.1 kJ/mol (0.04%). That leaves out 1 whose repeat hadn't ended.", "products_less_reactants": {"enthalpy_at_298_K_kJ_per_mol": {"ωB97M-V": 260.1, "PBE0-D3(BJ)": 250.0, "r²SCAN-D4": 243.7, "ωB97M(2)": 292.8, "CCSD(T)": 277.7}, "agreement": "The 5 values agree on its sign. They span 49 kJ/mol, or 19% of ωB97M-V's.", "its_parts_kJ_per_mol": {"ωB97M-V electronic energy": 264.6, "spin–orbit shift": -0.1, "PBE0-D3(BJ) zero-point energy": -4.4, "heating to 298 K": 0.0}, "PBE0-D3(BJ)_entropy_at_298_K_J_per_mol_K": 169, "ωB97M-V_Gibbs_energy_at_1_bar_kJ_per_mol": {"298 K": 210, "500 K": 174, "700 K": 139}, "D3(BJ)_dispersion's_part_of_PBE0's_value_kJ_per_mol": 19.3}, "the_broken_bond_in_PBE0-D3(BJ)": {"ligand": "C6H6", "binds": "by 6 of its 6 possible donor atoms", "distances_Å": {"Mo–C": [2.339, 2.34, 2.34, 2.34, 2.34, 2.34]}, "sum_of_those_bonds'_orders": 1.47, "ligand's_intrinsic_charge_e": -0.05, "ligand's_Bader_charge_e": -0.2, "electronic_energy_to_part_the_unrelaxed_fragments_kJ_per_mol": 283, "their_relaxation_afterwards_kJ_per_mol": {"the rest": -19, "the ligand": -9}}, "ceilings_on_the_rate": {"method": "A rough ceiling, as no path was searched: the equilibrium constant, times the rate at which the two products would rejoin if every collision of hard spheres 5 Å across did so, and at most kT/h. A barrier to rejoining, a change of spin or the need to line up makes the real rate lower, perhaps by powers of ten. It's the forward rate alone, in the high-pressure limit, so a small molecule at a reactor's pressure can be far slower, and a surface far faster. The rates aren't checked against measurements, and an error of 10 kJ/mol changes one 8-fold at 300 °C. The methods share their entropies, whose error can be tenfold too, and isn't in the spread.", "200 °C": {"log10_of_the_rate_per_s": {"ωB97M-V": -10.0, "PBE0-D3(BJ)": -8.9, "r²SCAN-D4": -8.2, "ωB97M(2)": -13.6, "CCSD(T)": -11.9}, "spread_across_methods_in_powers_of_ten": 5.4, "in_ωB97M-V": {"set_by": "the products' parting", "ΔH_kJ_per_mol": 257, "log10_of_the_prefactor_of_exp(−ΔH/RT)_per_s": 18.4}}, "300 °C": {"log10_of_the_rate_per_s": {"ωB97M-V": -5.0, "PBE0-D3(BJ)": -4.1, "r²SCAN-D4": -3.5, "ωB97M(2)": -8.0, "CCSD(T)": -6.6}, "spread_across_methods_in_powers_of_ten": 4.5, "in_ωB97M-V": {"set_by": "the products' parting", "ΔH_kJ_per_mol": 256, "log10_of_the_prefactor_of_exp(−ΔH/RT)_per_s": 18.3}}, "400 °C": {"log10_of_the_rate_per_s": {"ωB97M-V": -1.5, "PBE0-D3(BJ)": -0.7, "r²SCAN-D4": -0.2, "ωB97M(2)": -4.0, "CCSD(T)": -2.9}, "spread_across_methods_in_powers_of_ten": 3.8, "in_ωB97M-V": {"set_by": "the products' parting", "ΔH_kJ_per_mol": 254, "log10_of_the_prefactor_of_exp(−ΔH/RT)_per_s": 18.2}}}, "species": [{"species": "Mo(C6H6)(CO)3", "name": "(benzene)tricarbonylmolybdenum", "formula": "C9H6MoO3", "spin": "singlet", "spins_tried": ["singlet", "triplet", "quintet"], "starts_relaxed": {"by the learned potential": 38, "by DFT, until clearly higher": 5}, "in_PBE0-D3(BJ)": {"bonds_to_the_centre": [{"ligand": "C6H6", "count": 1, "binds": "by 6 of its 6 possible donor atoms", "distances_Å": {"Mo–C": [2.339, 2.34, 2.34, 2.34, 2.34, 2.34]}, "sum_of_those_bonds'_orders": 1.47, "ligand's_intrinsic_charge_e": -0.05}, {"ligand": "CO", "count": 3, "distances_Å": {"Mo–C": 1.97}, "bond_order": 1.09, "relaxed_force_constant_N_per_m": 279, "ligand's_intrinsic_charge_e": -0.1}], "angles_degrees": {"C–Mo–C": [87], "C–Mo–C6H6": [127]}, "centre's_charge_e": {"intrinsic": 0.34, "Bader": 1.2}, "dipole_moment_D": 5.93, "highest_filled_level_eV": -6.12, "orbital_gap_eV": 4.68, "zero_point_energy_kJ_per_mol": 336.4, "entropy_at_298_K_J_per_mol_K": 447, "strongest_harmonic_infrared_bands_[cm⁻¹,km/mol]": [[524, 51], [597, 65], [632, 74], [2028, 2222], [2090, 1331]], "atoms_Å": "Mo 0.000 0.000 0.000; C -0.879 -2.117 0.469; C -0.430 -1.555 1.694; C 0.902 -1.145 1.830; C 1.804 -1.291 0.742; C 1.362 -1.845 -0.465; C 0.010 -2.261 -0.603; H -1.912 -2.418 0.360; H -1.121 -1.429 2.515; H 1.240 -0.703 2.756; H 2.828 -0.959 0.843; H 2.043 -1.941 -1.298; H -0.335 -2.672 -1.541; C -0.011 0.641 -1.862; O -0.010 0.990 -2.956; C 0.850 1.713 0.472; O 1.363 2.697 0.763; C -1.727 0.922 0.215; O -2.743 1.437 0.354"}}, {"species": "Mo(CO)3", "name": "tricarbonylmolybdenum", "formula": "C3MoO3", "spin": "singlet", "spins_tried": ["singlet", "triplet", "quintet"], "starts_relaxed": {"by the learned potential": 42, "by DFT, until clearly higher": 17}, "in_PBE0-D3(BJ)": {"bonds_to_the_centre": [{"ligand": "CO", "count": 3, "distances_Å": {"Mo–C": 1.895}, "bond_order": 1.38, "relaxed_force_constant_N_per_m": 355, "ligand's_intrinsic_charge_e": -0.08}], "angles_degrees": {"C–Mo–C": [86]}, "centre's_charge_e": {"intrinsic": 0.23, "Bader": 1.05}, "dipole_moment_D": 6.35, "highest_filled_level_eV": -6.49, "orbital_gap_eV": 4.13, "zero_point_energy_kJ_per_mol": 66.9, "entropy_at_298_K_J_per_mol_K": 348, "strongest_harmonic_infrared_bands_[cm⁻¹,km/mol]": [[107, 3], [434, 11], [516, 36], [1985, 2581], [2091, 407]], "atoms_Å": "Mo 0.000 0.000 0.000; C -0.171 1.310 -1.358; O -0.238 2.114 -2.182; C 1.141 1.243 0.862; O 1.852 2.007 1.352; C 1.549 -0.564 -0.934; O 2.502 -0.870 -1.507"}}, {"species": "C6H6", "name": "benzene", "formula": "C6H6", "smiles": "c1ccccc1", "spin": "singlet"}], "run_times": ["search over shapes, conformers and spins, with the learned potential OrbMol-v2, 3 runs (7 to 19 atoms): 19 to 151 s each on 4 vCPUs (AMD EPYC).", "PBE0-D3(BJ) relaxations and vibrations, in the DFT code (19 atoms): 1,278 s on 8 vCPUs (AMD EPYC).", "single points in four functionals, with PBE0's charges and bond orders, in the DFT code (19 atoms): 192 s on 8 vCPUs (AMD EPYC).", "PBE0-D3(BJ) relaxations and vibrations, in the DFT code, 2 runs (7 to 12 atoms): 37 to 2,361 s each on 4 vCPUs (AMD EPYC).", "single points in four functionals, with PBE0's charges and bond orders, in the DFT code, 2 runs (7 to 12 atoms): 59 to 127 s each on 4 vCPUs (AMD EPYC).", "PBE0 single points without and with spin–orbit coupling, in the DFT code (19 atoms): 17 s on 8 vCPUs (AMD EPYC).", "CCSD(T) in a triple-zeta basis, and MP2 in a quadruple-zeta one, in the DFT code (19 atoms): 33 s on one H100.", "PBE0 single points without and with spin–orbit coupling, in the DFT code, 2 runs (7 to 12 atoms): 6 to 7 s each on 4 vCPUs (AMD EPYC).", "CCSD(T) in a triple-zeta basis, and MP2 in a quadruple-zeta one, in the DFT code, 2 runs (7 to 12 atoms): 21 to 45 s each on 16 vCPUs (AMD EPYC).", "PBE0-D3(BJ) single points of the two unrelaxed fragments, in the DFT code (7 atoms): 14 s on 8 vCPUs (AMD EPYC)."]}